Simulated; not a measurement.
{"formula": "V2O5", "space_group": "Pmmn", "property": "relaxed structure and ground state", "method": {"name": "LAK", "program": "VASP 6.6.1", "in_general": "The crystal is relaxed with density functional theory in VASP, a plane-wave PAW code, using LAK, a meta-GGA functional, with spin. DFT starts from a learned potential's guess (PET-MAD or PET-OMat) where that lies near the starting structure, and from the starting structure too where the guess goes far. A few collinear magnetic orders are tried wherever a moment survives, and the relaxation keeps the starting symmetry unless such an order lowers it. All this is at 0 K, for perfectly ordered crystals, without zero-point energy, spin–orbit coupling, a Hubbard U or long-range dispersion forces. VASP gives the energies, forces and stresses, and our own optimiser moves the atoms and the cell, with the stress corrected for the finite cutoff."}, "values": {"volume_Å3_per_atom": 12.83, "density_g_per_cm3": 3.36, "formation_energy_eV_per_atom": -2.518, "band_gap_eV": 2.26, "least_direct_gap_eV": 2.56, "magnetic_order": "none"}, "structure": {"origin_choice": 2, "cell": {"a": 3.558, "b": 11.583, "c": 4.359}, "sites": [["V", "4e", 0.25, 0.102, 0.1137], ["O", "2a", 0.25, 0.25, 1.0023], ["O", "4e", 0.25, 0.1042, 0.4756], ["O", "4e", 0.25, 0.5686, 0.9956]], "relaxed_in": "LAK", "starting_structure": "a measured one from the Crystallography Open Database", "before_relaxation": {"space_group": "Pmmn", "origin_choice": 2, "cell": {"a": 3.564, "b": 11.512, "c": 4.368}, "sites": [["V", "4e", 0.25, 0.1012, 0.1083], ["O", "2a", 0.25, 0.25, 0.999], ["O", "4e", 0.25, 0.1043, 0.469], ["O", "4e", 0.25, 0.5689, 0.997]]}}, "measured": ["Measured at 292 K: a = 3.564 Å, b = 11.512 Å and c = 4.368 Å (Enjalbert and Galy, Acta Crystallographica C, 1986; COD 2020756). The relaxed volume is 0.2% larger. In the measured cell, the relaxed fractional coordinates put every atom within 0.03 Å of its measured place."], "notes_on_the_results": {"notes": ["Relaxed V₂O₅: space group Pmmn, 14 atoms in the primitive cell, 12.83 Å³ per atom, 3.36 g/cm³", "Neighbours: V has 5 O (1 at 1.58 and 4 at 1.78 to 2.04 Å) [distorted VO₅ square pyramid]. O1 has 2 V at 1.78 Å (148° apart). O2 has 1 V at 1.58 Å. O3 has 3 V (2 at 1.88 and 1 at 2.04 Å). The shortest V–V distance is 3.12 Å.", "The strongest bonds, judged by their lengths, form layers, and the shortest contact between those is V–O at 2.78 Å. The longer bonds between the layers would make it count as three-dimensional if all were about 0.1 Å shorter, so calling it layered says little about how firmly the layers hold.", "Formation energy: −2.518 eV per atom, from bcc V (space group Im-3m, antiferromagnetic in LAK, unlike the real metal) and O₂ molecules.", "Magnetism: no moments survive from a start with parallel spins.", "Band gap (LAK): 2.26 eV, indirect, from a point near k = (0.45, 0, 0.5) to Γ. The least direct gap is 2.56 eV, at the zone-boundary point k = (0, 0, 0.5). Here k is in the reciprocal axes of the conventional cell."]}, "run_times": {"this_calculation": ["VASP, LAK single point (14 atoms, 24 k-points, spin-polarised, light settings): 5.0 min on 4 vCPUs (AMD EPYC).", "The learned potential PET-OMat, finite-difference Hessian to precondition DFT's relaxation, 3 runs (14 atoms): 9 to 11 s each on 4 vCPUs, summing to 30 s.", "VASP, LAK relaxation, 2 runs (14 atoms): 12 min (32 k-points, 4 steps) and 20 min (24 k-points, 10 steps) on 4 vCPUs (AMD EPYC).", "VASP, LAK relaxation (14 atoms, 112 k-points, 3 steps): 6.7 min on 16 vCPUs (AMD EPYC).", "VASP, LAK single point with band energies (14 atoms, 60 k-points, bands at 104 k-points): 16 min on 4 vCPUs (AMD EPYC).", "Together these used 5.3 vCPU-hours."]}}